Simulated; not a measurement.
{"formula": "Ba2ScPd7P3", "space_group": "I-4m2", "property": "optical response and colour of a metal", "method": {"name": "r²SCAN", "program": "dft", "known_error": "In our tests on 21 metals, its reflectance near 633 nm missed the measured one by 4 percentage points in the median, but by 19 to 28 in copper, TiN and AuAl₂, and in an earlier test by 38 in VN."}, "notes": ["The spectrum is that of independent particles, without local fields or spin–orbit coupling. The free electrons' damping isn't calculated, but taken as 0.1 eV. The transitions between bands are smeared by 0.1 eV, and their lifetimes, which would smooth peaks and dips, are left out.", "A reflectance is a flat surface's at normal incidence, and the colour is that of its mirror reflection in daylight. They and ε are means over polarisations. The film is free-standing and has that mean ε, and the sunlight is AM1.5G. The sphere is far smaller than the wavelength, and a value for a range is a mean over photon energy.", "The lowest plasmon is taken as the first energy at which ε₁ rises through zero with an ε₂ under 2, or under 5 if that zero is sharp. The strongest peak of energy loss can lie far higher. Over 8 eV ε₁ often grazes zero, so the plasmon can be many eV wide, and another zero could have counted. Its energy hasn't been tested against measurement."], "structure": {"cell": {"a": 4.253, "c": 27.226}, "sites": [["Ba", "4e", 0, 0, 0.1636], ["Sc", "2a", 0, 0, 0], ["Pd", "2b", 0, 0, 0.5], ["Pd", "4e", 0, 0, 0.2924], ["Pd", "4f", 0, 0.5, 0.0667], ["Pd", "4f", 0, 0.5, 0.5673], ["P", "2c", 0, 0.5, 0.25], ["P", "4e", 0, 0, 0.388]], "relaxed_in": "r²SCAN", "starting_structure": "a calculated one, made by putting other elements into a structure from the Materials Project or the Crystallography Open Database and relaxing it with the learned potential PET-OMat"}, "values": {"unscreened_plasma_energy_of_free_electrons_eV": 3.29, "least_unscreened_plasma_energy_over_polarisations_eV": 1.5, "polarisation_of_plasmon_and_onset": "across c", "lowest_plasmon_eV": 12.14, "interband_onset_eV": null, "reflectance_percent": {"450 nm": 43, "550 nm": 47, "633 nm": 47, "650 nm": 48}, "permittivity_at_633_nm": {"ε1": 0.84, "ε2": 14}, "interband_ε2": {"0.5 eV": 63, "0.75 eV": 25, "1 eV": 20, "1.25 eV": 15, "1.5 eV": 16, "2 eV": 14, "3 eV": 9.8, "5 eV": 6.0}, "colour_CIELAB": {"L*": 74, "a*": 2, "b*": 5, "C*": 5}, "sunlight_absorbed_by_an_opaque_piece_percent": 48, "daylight_through_a_10_nm_film_percent": 34, "width_of_hyperbolic_range_eV": 0.0, "absorption_of_a_small_sphere_in_water_um2_per_um3": {"400 to 700 nm": 20, "700 to 1350 nm": 7.9}, "mean_interband_ε2_from_800_to_2500_nm": 24}, "ground_state": {"method": "r²SCAN", "program": "dft", "energy_above_hull_meV_per_atom": 60, "magnetic_order": "none"}, "notes_on_the_results": {"notes": ["The free electrons' plasma energy is 3.29 eV (3.9 across c and 1.5 along c). The plasmon is given for light polarised across c, where the crystal conducts best. That polarisation's ε₁ first rises through zero at 0.89 eV, but with an ε₂ of 17 that is too damped to count as a plasmon. The lowest zero that is sharp, or has little loss, is the plasmon at 12.14 eV.", "For light polarised across c, the ε₂ of the transitions between bands is already over 1 at 0.3 eV, the lowest energy that is looked at, so no onset is given. A clear window, in which it stays under 1 just above the plasmon, is looked for only where the plasmon lies under 5 eV.", "At 633 nm, by axis, ε is −1.3 + 16i across c and 5.1 + 11i along c. Depending on the polarisation, it reflects 52% across c and 38% along c, a contrast of 14 points.", "The absorption of a small sphere of it in water has no strong, clear peak between 0.5 and 5 eV, but rises to 61 μm² per μm³ by 5 eV. The sphere's plasmon needs ε₁ near −3.5 and a small ε₂.", "From 2.83 eV to 3.45 eV, ε₁ is negative for one polarisation and positive for another, and that is the widest of several such stretches. But to count as hyperbolic it has to be larger in size than ε₂ in both, and no such range is 0.05 eV wide. Within that stretch it comes nearest at 3.16 eV, where ε is 1.6 + 8.4i across c and −2.9 + 9.3i along c."]}, "run_times": {"this_property": ["r²SCAN single point with independent-particle optics (13 atoms, 256 k-points, 128-point k-mesh for the optics, 210 bands, k·p interpolation between the k-points): 5.5 min on 4 vCPUs (Intel Xeon)."]}}